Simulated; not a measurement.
{"formula": "K2Hf2O5", "space_group": "Pnna", "property": "band gap", "method": {"name": "HSE06, without phonons or spin–orbit coupling, but for the values that name the coupling", "program": "dft"}, "notes": ["The change that spin–orbit coupling makes to the gap is from HSE06 made self-consistent with it.", "Coordinates of k are in the reciprocal axes of the conventional cell."], "values": {"band_gap_eV": 6.14, "gap_type": "indirect, but nearly direct", "valence_top_at": "Γ", "conduction_bottom_at": "zone-boundary point k = (0, 0, 0.5)", "least_direct_gap_eV": 6.15, "least_direct_gap_at": "zone-boundary point k = (0, 0, 0.5)", "band_gap_with_spin_orbit_eV": 6.11, "least_direct_gap_with_spin_orbit_eV": 6.14}, "structure": {"cell": {"a": 5.812, "b": 10.7, "c": 8.692}, "sites": [["K", "8e", 0.0678, 0.1668, 0.0751], ["Hf", "8e", 0.0324, 0.0763, 0.6598], ["O", "4c", 0.25, 0, 0.2456], ["O", "4c", 0.25, 0, 0.8245], ["O", "4d", 0.4932, 0.25, 0.25], ["O", "8e", 0.1276, 0.6066, 0.9493]], "relaxed_in": "r²SCAN", "starting_structure": "a calculated one from the Materials Project"}, "ground_state": {"method": "r²SCAN", "program": "dft", "energy_above_hull_meV_per_atom": 5, "band_gap_eV": 5.03, "band_gap_with_spin_orbit_eV": 5.01, "magnetic_order": "none"}, "notes_on_the_results": {"on_the_method": {"known_error": "In our tests on 19 crystals other than halides to which it gave over 6 eV, HSE06 missed the measured gap, mostly an edge of absorption, by 0.65 eV on average, and was usually too narrow."}}, "run_times": {"this_property": ["HSE06 single point with band energies (36 atoms, 18 k-points, bands at 7 k-points): 47 s on 32 vCPUs (AMD EPYC).", "HSE06 single point (36 atoms, 12 k-points): 27 s on 16 vCPUs (AMD EPYC).", "HSE06+SOC single point (36 atoms, 12 k-points): 2.5 min on 32 vCPUs (AMD EPYC).", "Together these used 1.8 vCPU-hours."]}}